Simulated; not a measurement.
{"series": "recombinative desorption, as the site changes (reaction: H* + H* → H₂(g); crystal: Si; face: (001)-2×1; cover of the other sites: none; a guest atom: with one Sn atom in the nearest like top site that isn't bonded to the site)", "what_changes": "the site", "about": "These values are gathered from the members' own records, and the series may have further members that aren't given here. A pair of members is compared in the methods that have both. The methods disagree on it if two put it in opposite orders, each by more than any stated margin, and it's otherwise too close to tell if one is within that margin. Signs are counted likewise. A percentage is null where the mean size is within the margin. Agreement between methods doesn't show that they're right.", "quantities": [{"quantity": "the barrier from the lowest earlier minimum on the surface to the saddle, in eV", "methods_and_checks": ["Plane-wave PAW DFT on slabs in the DFT code, with no zero-point terms. A learned potential proposed the structures, r²SCAN+rVV10 converged them, and any other method is a single point on those. This sort of step missed our check against measurements. Against 6 measured barriers to the desorption of H₂ from Si, Ge and diamond, and of HCl and HBr from Ge, with zero-point terms added and the lowest of our mechanisms for each, r²SCAN+rVV10 was off by 0.33 eV on average (15% of their mean size), and too high in 4. On the same structures the error was 0.34 eV (15%) in HSE06-D3(BJ), 0.43 eV (19%) in rev-vdW-DF2, 0.49 eV (21%) in RPBE. Of 8 differences over 0.3 eV between those cases, r²SCAN+rVV10 had the right sign in 8, and was off by 0.63 eV (39%) on average. Most of the references rest on desorption peaks with an assumed prefactor, and are uncertain by about 15%. The largest misses, on diamond, are each for one mechanism. RPBE has no dispersion term, so can put a state that dispersion binds, as it does a large adsorbed molecule, far too high. The methods' agreement is therefore also counted without it."], "members": [{"member": "at neighbouring atoms of two dimers in one row (Si–H and Si–H)", "note": "Its own record lists a doubt. In one of its states a bare dimer is flat, and the methods disagree on what that costs.", "r²SCAN+rVV10": 2.25, "HSE06-D3(BJ)": 2.22, "rev-vdW-DF2": 1.99, "RPBE": 2.03}, {"member": "at the two atoms of one dimer (Si–H and Si–H)", "r²SCAN+rVV10": 2.45, "HSE06-D3(BJ)": 2.41, "rev-vdW-DF2": 2.3, "RPBE": 2.31}], "agreement": {"margin": 0.03, "all methods but RPBE": {"on_each_member's_sign": {"agree": 2, "disagree": 0}, "on_each_pair's_order": {"agree": 1, "disagree": 0}}, "all methods": {"on_each_member's_sign": {"agree": 2, "disagree": 0}, "on_each_pair's_order": {"agree": 1, "disagree": 0}}, "HSE06-D3(BJ) against r²SCAN+rVV10": {"on_each_member's_sign": {"agree": 2, "disagree": 0}, "on_each_pair's_order": {"agree": 1, "disagree": 0}, "mean_difference": -0.035, "mean_absolute_difference_as_percent_of_the_mean_size": 1.5, "mean_absolute_difference_in_changes_between_members_as_percent_of_their_mean_size": 5.0}, "rev-vdW-DF2 against r²SCAN+rVV10": {"on_each_member's_sign": {"agree": 2, "disagree": 0}, "on_each_pair's_order": {"agree": 1, "disagree": 0}, "mean_difference": -0.205, "mean_absolute_difference_as_percent_of_the_mean_size": 8.7, "mean_absolute_difference_in_changes_between_members_as_percent_of_their_mean_size": 55.0}, "RPBE against r²SCAN+rVV10": {"on_each_member's_sign": {"agree": 2, "disagree": 0}, "on_each_pair's_order": {"agree": 1, "disagree": 0}, "mean_difference": -0.18, "mean_absolute_difference_as_percent_of_the_mean_size": 7.7, "mean_absolute_difference_in_changes_between_members_as_percent_of_their_mean_size": 40.0}}}, {"quantity": "the largest rise on the whole way from the reactants to the products, any desorption included, in eV", "methods_and_checks": ["Plane-wave PAW DFT on slabs in the DFT code, with no zero-point terms. A learned potential proposed the structures, r²SCAN+rVV10 converged them, and any other method is a single point on those. This sort of step missed our check against measurements. Against 6 measured barriers to the desorption of H₂ from Si, Ge and diamond, and of HCl and HBr from Ge, with zero-point terms added and the lowest of our mechanisms for each, r²SCAN+rVV10 was off by 0.33 eV on average (15% of their mean size), and too high in 4. On the same structures the error was 0.34 eV (15%) in HSE06-D3(BJ), 0.43 eV (19%) in rev-vdW-DF2, 0.49 eV (21%) in RPBE. Of 8 differences over 0.3 eV between those cases, r²SCAN+rVV10 had the right sign in 8, and was off by 0.63 eV (39%) on average. Most of the references rest on desorption peaks with an assumed prefactor, and are uncertain by about 15%. The largest misses, on diamond, are each for one mechanism. RPBE has no dispersion term, so can put a state that dispersion binds, as it does a large adsorbed molecule, far too high. The methods' agreement is therefore also counted without it."], "members": [{"member": "at neighbouring atoms of two dimers in one row (Si–H and Si–H)", "note": "Its own record lists a doubt. In one of its states a bare dimer is flat, and the methods disagree on what that costs.", "r²SCAN+rVV10": 2.25, "HSE06-D3(BJ)": 2.22, "rev-vdW-DF2": 1.99, "RPBE": 2.03}, {"member": "at the two atoms of one dimer (Si–H and Si–H)", "r²SCAN+rVV10": 2.45, "HSE06-D3(BJ)": 2.41, "rev-vdW-DF2": 2.3, "RPBE": 2.31}], "agreement": {"margin": 0.03, "all methods but RPBE": {"on_each_member's_sign": {"agree": 2, "disagree": 0}, "on_each_pair's_order": {"agree": 1, "disagree": 0}}, "all methods": {"on_each_member's_sign": {"agree": 2, "disagree": 0}, "on_each_pair's_order": {"agree": 1, "disagree": 0}}, "HSE06-D3(BJ) against r²SCAN+rVV10": {"on_each_member's_sign": {"agree": 2, "disagree": 0}, "on_each_pair's_order": {"agree": 1, "disagree": 0}, "mean_difference": -0.035, "mean_absolute_difference_as_percent_of_the_mean_size": 1.5, "mean_absolute_difference_in_changes_between_members_as_percent_of_their_mean_size": 5.0}, "rev-vdW-DF2 against r²SCAN+rVV10": {"on_each_member's_sign": {"agree": 2, "disagree": 0}, "on_each_pair's_order": {"agree": 1, "disagree": 0}, "mean_difference": -0.205, "mean_absolute_difference_as_percent_of_the_mean_size": 8.7, "mean_absolute_difference_in_changes_between_members_as_percent_of_their_mean_size": 55.0}, "RPBE against r²SCAN+rVV10": {"on_each_member's_sign": {"agree": 2, "disagree": 0}, "on_each_pair's_order": {"agree": 1, "disagree": 0}, "mean_difference": -0.18, "mean_absolute_difference_as_percent_of_the_mean_size": 7.7, "mean_absolute_difference_in_changes_between_members_as_percent_of_their_mean_size": 40.0}}}, {"quantity": "the reaction energy, in eV", "methods_and_checks": ["Plane-wave PAW DFT on slabs in the DFT code, with no zero-point terms. A learned potential proposed the structures, r²SCAN+rVV10 converged them, and any other method is a single point on those. This sort of step missed our check against measurements. Against 6 measured barriers to the desorption of H₂ from Si, Ge and diamond, and of HCl and HBr from Ge, with zero-point terms added and the lowest of our mechanisms for each, r²SCAN+rVV10 was off by 0.33 eV on average (15% of their mean size), and too high in 4. On the same structures the error was 0.34 eV (15%) in HSE06-D3(BJ), 0.43 eV (19%) in rev-vdW-DF2, 0.49 eV (21%) in RPBE. Of 8 differences over 0.3 eV between those cases, r²SCAN+rVV10 had the right sign in 8, and was off by 0.63 eV (39%) on average. Most of the references rest on desorption peaks with an assumed prefactor, and are uncertain by about 15%. The largest misses, on diamond, are each for one mechanism. RPBE has no dispersion term, so can put a state that dispersion binds, as it does a large adsorbed molecule, far too high. The methods' agreement is therefore also counted without it."], "members": [{"member": "at neighbouring atoms of two dimers in one row (Si–H and Si–H)", "note": "Its own record lists a doubt. In one of its states a bare dimer is flat, and the methods disagree on what that costs.", "r²SCAN+rVV10": 1.9, "HSE06-D3(BJ)": 1.81, "rev-vdW-DF2": 1.45, "RPBE": 1.31}, {"member": "at the two atoms of one dimer (Si–H and Si–H)", "r²SCAN+rVV10": 2.03, "HSE06-D3(BJ)": 1.98, "rev-vdW-DF2": 1.77, "RPBE": 1.62}], "agreement": {"margin": 0.03, "all methods but RPBE": {"on_each_member's_sign": {"agree": 2, "disagree": 0}, "on_each_pair's_order": {"agree": 1, "disagree": 0}}, "all methods": {"on_each_member's_sign": {"agree": 2, "disagree": 0}, "on_each_pair's_order": {"agree": 1, "disagree": 0}}, "HSE06-D3(BJ) against r²SCAN+rVV10": {"on_each_member's_sign": {"agree": 2, "disagree": 0}, "on_each_pair's_order": {"agree": 1, "disagree": 0}, "mean_difference": -0.07, "mean_absolute_difference_as_percent_of_the_mean_size": 3.6, "mean_absolute_difference_in_changes_between_members_as_percent_of_their_mean_size": 30.8}, "rev-vdW-DF2 against r²SCAN+rVV10": {"on_each_member's_sign": {"agree": 2, "disagree": 0}, "on_each_pair's_order": {"agree": 1, "disagree": 0}, "mean_difference": -0.355, "mean_absolute_difference_as_percent_of_the_mean_size": 18.1, "mean_absolute_difference_in_changes_between_members_as_percent_of_their_mean_size": 146.2}, "RPBE against r²SCAN+rVV10": {"on_each_member's_sign": {"agree": 2, "disagree": 0}, "on_each_pair's_order": {"agree": 1, "disagree": 0}, "mean_difference": -0.5, "mean_absolute_difference_as_percent_of_the_mean_size": 25.4, "mean_absolute_difference_in_changes_between_members_as_percent_of_their_mean_size": 138.5}}}]}